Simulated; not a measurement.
{"formula": "HoPdGa", "space_group": "Pnma", "property": "surface energy and work function", "of": {"face": "(0 0 1)", "termination": "Ga, with Pd at 0.13 Å beneath it as cut"}, "method": {"name": "r²SCAN on a slab", "program": "our DFT code", "known_error": "In our r²SCAN tests, work functions were 0.2 eV too low on average and up to 0.7 (37 faces of 16 crystals), and five elements' mean surface energies within 21% of measurement; compounds' are untested."}, "notes": ["The surface stress is rough: in our test on one face of a metal, it went from 0.8 to 1.9 N/m with the mesh and the thickness.", "The cut breaks 13.1 Ho–Ga (3.06 to 3.13 Å), 13.1 Ho–Pd (2.89 to 3.38 Å) and 13.1 Pd–Ga (2.58 Å) bonds per nm², for the two new faces together.", "The slab is bare and stoichiometric. A learned potential (PET-OMat) chose its cut and starting positions, from which r²SCAN relaxed it. A reconstruction may have been missed, and no other thickness was tried.", "The remaining notes are on the crystal's structure and ground state.", "Ho is calculated as trivalent, with its 4f electrons held in the core, so their moment and levels are left out. Its PAW file is pslibrary's, regenerated with an added f projector that was set by agreement with VASP."], "caution": "The crystal's structure or ground state is in some doubt; see the notes after the results.", "structure": {"cell": {"a": 6.884, "b": 4.431, "c": 7.552}, "sites": [["Ho", "4c", 0.0162, 0.25, 0.2004], ["Pd", "4c", 0.2829, 0.25, 0.9056], ["Ga", "4c", 0.179, 0.25, 0.5773]], "relaxed_in": "r²SCAN", "starting_structure": "a calculated one from the Materials Project", "slab": {"atoms": 24, "thickness_A": 15.1, "surface_cell": {"a": 4.43, "b": 6.88, "gamma": 90.0}}}, "values": {"surface_energy_J_per_m2": 1.6, "work_function_eV": 4.17, "tensile_surface_stress_averaged_over_directions_N_per_m": 0.9, "outer_atoms_move_out_from_slab_middle_A": {"Ga": -0.06}}, "ground_state": {"method": "r²SCAN", "program": "our DFT code", "energy_above_hull_meV_per_atom": 0, "magnetic_order_without_4f_moments": "none"}, "notes_on_the_results": {"notes": ["Another cut of this face gives 1.58 J/m².", "The remaining notes are on the crystal's structure and ground state.", "Learned potentials relaxed some other structures of this formula and put them higher, and DFT didn't calculate them, so one may still be lower."]}, "run_times": {"this_property": ["The learned potential PET-OMat, first guess at the structure, which DFT may not use (12 atoms): 9 s on 4 vCPUs (AMD EPYC).", "The learned potential PET-OMat, screening and relaxations of candidate slabs, 3 runs (at most 112 atoms): from 59 s (1 face) to 5.8 min (13 faces) on 16 vCPUs (AMD EPYC), summing to 7.8 min.", "Our DFT code, r²SCAN relaxation in a fixed cell, 6 runs (cell with vacuum): from 46 s (24 atoms, 45 k-points, 5 steps) to 6.9 min (48 atoms, 27 k-points, 6 steps) on 16 vCPUs (Intel Xeon), summing to 13 min.", "Our DFT code, r²SCAN single point, 10 runs: from 22 s (12 atoms, 936 k-points) to 6.2 min (48 atoms, 52 k-points, cell with vacuum) on 16 vCPUs, summing to 15 min.", "Together these used 9.5 vCPU-hours.", "These runs were for 6 cuts of its faces together."]}}